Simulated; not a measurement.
{"formula": "RbB3O5", "space_group": "P2_12_12_1", "property": "elastic stiffness", "method": {"name": "r²SCAN, from the stresses under strains of about 1% with the atoms relaxed, at 0 K", "program": "dft", "known_error": "In our tests of r²SCAN on semiconductors and insulators without moments, the bulk modulus was typically 6% from the measured one (167 crystals), and the shear modulus 4%, mostly too high (57)."}, "notes": ["The constants are the independent ones, in Voigt's notation, with x along a and y in the plane of a and b.", "The first three moduli are a polycrystal's, as Hill's means of Reuss's and Voigt's bounds, and they give the sound speeds and the Debye temperature. The hydrostatic bulk modulus is a single crystal's, in the limit of zero pressure. The minimum conductivity is Cahill's estimate of what vibrations alone would carry in the same solid fully disordered, at high temperature, and isn't the crystal's.", "An elastically stable crystal can still have unstable vibrations.", "The remaining notes are on the crystal's structure and ground state.", "The gap in r²SCAN is typically 20 to 30% too narrow, by our tests."], "caution": "Some of these results are doubtful; see the notes after them.", "values": {"bulk_modulus_GPa": 25.0, "shear_modulus_GPa": 18.6, "young_modulus_GPa": 44.7, "poisson_ratio": 0.2, "elastically_stable": true, "elastic_constants_GPa": {"C11": 33.2, "C12": 2.9, "C13": 25.2, "C22": 80.4, "C23": 13.0, "C33": 37.4, "C44": 39.8, "C55": 24.6, "C66": 16.9}, "density_g_per_cm3": 2.92, "hydrostatic_bulk_modulus_GPa": 24.1, "bulk_modulus_bounds_GPa": [24.1, 25.9], "shear_modulus_bounds_GPa": [13.6, 23.6], "universal_anisotropy_index": 3.8, "bulk_over_shear_modulus": 1.35, "young_moduli_along_x_y_z_GPa": [15.8, 73.8, 16.8], "linear_compressibilities_along_x_y_z_per_TPa": [23.9, 10.4, 7.02], "longitudinal_sound_speed_km_per_s": 4.13, "transverse_sound_speed_km_per_s": 2.52, "mean_sound_speed_km_per_s": 2.78, "debye_temperature_K": 357, "minimum_lattice_thermal_conductivity_W_per_m_K": 0.95}, "structure": {"cell": {"a": 5.387, "b": 8.212, "c": 10.167}, "sites": [["Rb", "4a", 0.005, 0.2047, 0.133], ["B", "4a", 0.0396, 0.9421, 0.8144], ["B", "4a", 0.0943, 0.1554, 0.6486], ["B", "4a", 0.2037, 0.6139, 0.0361], ["O", "4a", 0.0579, 0.5523, 0.9394], ["O", "4a", 0.0619, 0.7811, 0.79], ["O", "4a", 0.1408, 0.4993, 0.5989], ["O", "4a", 0.1975, 0.771, 0.0775], ["O", "4a", 0.1946, 0.0491, 0.752]], "relaxed_in": "r²SCAN", "starting_structure": "a calculated one from the Materials Project"}, "ground_state": {"method": "r²SCAN", "program": "dft", "energy_above_hull_meV_per_atom": 0, "magnetic_order": "none"}, "notes_on_the_results": {"notes": ["The crystal is so anisotropic that its polycrystal's shear modulus, and what follows from that, is only a rough guide."]}, "run_times": {"this_property": ["r²SCAN relaxation in a fixed cell for the elastic constants, 7 runs (36 atoms, 54 k-points): from 18 s (4 steps) to 60 s (6 steps) on 16 vCPUs, summing to 4.3 min."]}}